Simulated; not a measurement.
{"formula": "TiTa6Mo2", "space_group": "C2/m", "property": "relaxed structure and formation energy", "method": {"name": "r²SCAN", "program": "dft", "known_error": "On alloys and other crystals with few anions or none in our tests, it missed measured formation enthalpies by 0.05 eV per atom and volumes by 1.5% on average. Its competing phases and elements may have used any of our builds. Put on one zero, their energies agreed within 0.13 meV per atom in nine of ten, but about one magnetic run in fifty ended in another state."}, "notes": ["A learned potential took the relaxation's first steps, and DFT finished it. No distortion of lower symmetry was looked for, except any that an order of spins or orbitals brings, so the crystal may be unstable against one.", "The values with spin–orbit coupling rest on a further run, with no atom moved. All the others leave it out.", "The hull is built from a list of measured and predicted phases of these elements, in the same method. Most of those were relaxed by a learned potential and then loosely by DFT, which in a few left the potential's cell as it was.", "In our tests the cohesive energies of 22 transition metals missed by 0.4 eV per atom on average, and a compound carries its elements' errors in proportion.", "The states at the Fermi level are averaged over about 0.1 eV.", "A label such as Ta1 counts that element's sites, in the structure's order.", "The formation energy is relative to ω-Ti (lower in r²SCAN than its usual form), bcc Ta and bcc Mo.", "Our list of phases has no other structure of this formula, so none was compared."], "structure": {"cell": {"a": 10.311, "b": 3.24, "c": 9.867, "beta": 108.57}, "sites": [["Ti", "2a", 0, 0, 0], ["Ta", "4i", 0.009, 0, 0.3294], ["Ta", "4i", 0.3238, 0, 0.1156], ["Ta", "4i", 0.3305, 0, 0.4348], ["Mo", "4i", 0.3339, 0, 0.7788]], "relaxed_in": "r²SCAN", "before_relaxation": {"source": "a calculated one from the Alexandria database", "space_group": "C2/m", "cell": {"a": 10.354, "b": 3.252, "c": 9.892, "beta": 108.67}, "sites": [["Ti", "2a", 0, 0, 0], ["Ta", "4i", 0.0076, 0, 0.3296], ["Ta", "4i", 0.3242, 0, 0.1147], ["Ta", "4i", 0.3303, 0, 0.4352], ["Mo", "4i", 0.335, 0, 0.7792]]}}, "values": {"formation_energy_eV_per_atom": -0.083, "energy_above_hull_meV_per_atom": 28, "cohesive_energy_eV_per_atom": 7.16, "band_gap_eV": 0.0, "states_at_fermi_level_per_eV_per_atom": 0.98, "unenhanced_sommerfeld_coefficient_mJ_per_K2_per_mol_of_atoms": 2.32, "density_g_per_cm3": 14.09, "volume_Å3_per_atom": 17.36, "magnetic_order": "none", "formation_energy_with_spin_orbit_eV_per_atom": -0.088, "band_gap_with_spin_orbit_eV": 0.0, "states_at_fermi_level_with_spin_orbit_per_eV_per_atom": 0.99, "dimensions_of_bonding": 3, "is_polar": false, "nearest_neighbours_Å": {"Ta–Mo": 2.73, "Ti–Mo": 2.82}, "neighbours": {"Ti": "4 Mo at 2.82 Å, 8 Ta (4 at 2.92, 2 at 3.17 and 2 at 3.22 Å) and 2 Ti at 3.24 Å", "Ta1": "3 Mo (2 at 2.74 and 1 at 3.35 Å), 10 Ta at 2.86 to 3.43 Å and 1 Ti at 3.22 Å", "Ta2": "4 Mo (2 at 2.73, 1 at 3.35 and 1 at 3.36 Å), 7 Ta at 2.82 to 3.24 Å and 3 Ti (2 at 2.92 and 1 at 3.17 Å)", "Ta3": "3 Mo (2 at 2.77 and 1 at 3.38 Å) and 11 Ta at 2.88 to 3.32 Å", "Mo": "10 Ta (6 at 2.73 to 2.77 and 4 at 3.35 to 3.38 Å), 2 Ti at 2.82 Å and 2 Mo at 3.24 Å"}, "lowest_mixture_of_other_formulas": [{"formula": "Ta5Mo2", "space_group": "C2/m", "share_of_atoms": 0.778, "formation_energy_eV_per_atom": -0.141, "structure_is_from": "Alexandria"}, {"formula": "Ta", "space_group": "P-42_1m", "share_of_atoms": 0.111, "formation_energy_eV_per_atom": -0.01, "lies_below_the_elements_reference": true, "structure_is_from": "the Materials Project"}, {"formula": "Ti", "share_of_atoms": 0.111}], "energy_above_that_mixture_meV_per_atom": 28}, "notes_on_the_results": {"notes": ["The relaxed crystal is itself among the listed phases, one from Alexandria.", "No lower state came from starting with parallel or opposed spins."]}, "run_times": {"relaxation_and_ground_state": ["The learned potential PET-MAD, first guess at the structure, which DFT may not use (9 atoms): 9 s on 4 vCPUs (AMD EPYC).", "r²SCAN single point, 2 runs (9 atoms): 11 s (225 k-points, light settings) and 18 s (80 k-points, spin-polarised) on 4 vCPUs.", "r²SCAN single point, 12 runs (9 atoms): from 6 s (225 k-points, spin-polarised, light settings) to 15 s (576 k-points) on 16 vCPUs, summing to 99 s.", "r²SCAN relaxation, 2 runs (9 atoms): 14 s (288 k-points, 6 steps) and 17 s (576 k-points, 4 steps) on 16 vCPUs (AMD EPYC).", "r²SCAN single point with band energies (9 atoms, 288 k-points, bands at 390 k-points): 16 s on 16 vCPUs (AMD EPYC).", "r²SCAN single point with density of states (9 atoms, 135 k-points, 1,080-point k-mesh for the density of states): 13 s on 16 vCPUs (AMD EPYC).", "r²SCAN+SOC single point with density of states (9 atoms, 135 k-points, 1,080-point k-mesh for the density of states): 34 s on 16 vCPUs (AMD EPYC).", "Together these used 54 vCPU-minutes."]}}